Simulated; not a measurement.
{"formula": "Co4Nb2O9", "space_group": "P-3c1", "property": "orbital make-up of the electronic states", "method": {"name": "r²SCAN+U (U = 2.3 eV on Co), with Löwdin's projections of the states", "program": "our DFT code", "known_error": "In our tests on eleven compounds of Cr to Ni, VASP's U, which acts on other orbitals than our DFT code's, gave the d states 1 to 9 points more of the valence edge, in one made the lowest empty state another band's, and moved the d states' centre up by up to 0.4 eV and the anion's p down by up to 0.6 in the five where those were compared, while another choice of orbitals often changes a share by 10 to 60% of itself."}, "notes": ["Our DFT code projects the states on free atoms' orbitals, made orthogonal by Löwdin's method, and our own script averages over energy, so counts and shares are approximate.", "A shell's centre is the mean energy of the middle 80% of its filled states, over all its element's atoms, and its marks are the means around their 10% and 90% points. Its count includes its share of the bonds, so a formally empty shell has one too.", "What a shell has below the lowest energy that is counted, as in the 2s bands of N, O and F, is left out, so its count can be short.", "Energies are from the valence-band top, and states are counted down to −12 eV. A shell may have gaps between its marks, so its centre is a mean and needn't be a level. Weight in a distant band can pull a mark far out, and the centre too.", "The U lowers the filled states of the shell that it acts on and raises the empty ones, so these figures depend on its size.", "The shares of the highest filled and the lowest empty state are means over any states that are degenerate with them. Those within 0.3 eV can differ, since a flatter band nearby can outweigh that state.", "The rest of the states lies in shells that aren't named, such as most elements' outer s, or in no orbital, as between the atoms. Most metals' empty p shells aren't projected on, so their neighbours' counts and shares take in part of that weight.", "The remaining notes are on the crystal's structure and ground state.", "In our tests on oxides, the gap in r²SCAN with a U missed measured ones by 0.5 eV on average, and was about as often too wide as too narrow.", "r²SCAN+U can choose the wrong magnetic order, or give one to a crystal that really has none."], "caution": "The crystal's structure or ground state is in some doubt; see the notes after the results.", "values": {"filled_shells": {"Co 3d": {"electrons_per_atom": 7.2, "centre_eV": -2.77, "lower_mark_eV": -5.5, "upper_mark_eV": -0.5}, "Nb 4d": {"electrons_per_atom": 2.5, "centre_eV": -4.69, "lower_mark_eV": -6.2, "upper_mark_eV": -1.9}, "O 2p": {"electrons_per_atom": 5.0, "centre_eV": -3.49, "lower_mark_eV": -5.8, "upper_mark_eV": -1.1}}, "shares_within_0.3_eV_of_the_valence_band_top_percent": {"Co 3d": 58, "O 2p": 39, "Nb 4d": 1, "the rest": 2}, "shares_within_0.3_eV_of_the_conduction_band_bottom_percent": {"Co 3d": 48, "Nb 4d": 38, "O 2p": 8, "the rest": 5}, "shares_of_the_highest_filled_state_percent": {"Co 3d": 57, "O 2p": 41, "Nb 4d": 1, "the rest": 1}, "shares_of_the_lowest_empty_state_percent": {"Nb 4d": 45, "Co 3d": 44, "O 2p": 7, "the rest": 5}}, "structure": {"cell": {"a": 5.183, "c": 14.096}, "sites": [["Co", "4d", "1/3", "2/3", 0.0158], ["Co", "4d", "1/3", "2/3", 0.3056], ["Nb", "4c", 0, 0, 0.1415], ["O", "6f", 0.2874, 0, 0.25], ["O", "12g", 0.023, 0.3421, 0.9158]], "relaxed_in": "r²SCAN+U (U = 2.3 eV on Co)", "starting_structure": "a measured one from the Crystallography Open Database"}, "ground_state": {"method": "r²SCAN+U", "program": "our DFT code", "energy_above_hull_meV_per_atom": 1, "magnetic_order": "antiferromagnetic"}, "notes_on_the_results": {"notes": ["The remaining notes are on the crystal's structure and ground state.", "The electrons with a U may settle in several states, and this is the lowest that a search found in this cell."]}, "run_times": {"this_property": ["Our DFT code, r²SCAN+U single point with density of states (30 atoms, 108 k-points, 676-point k-mesh for the density of states, spin-polarised): 2.3 min on 16 vCPUs (AMD EPYC)."]}}